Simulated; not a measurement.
{"formula": "Sc2Fe3Ge", "space_group": "P6_3/mmc", "property": "magnetic moments under pressure", "method": {"name": "r²SCAN, from cells of slightly less and more volume with the shape and atoms relaxed, at 0 K", "program": "dft", "known_error": "In our tests of r²SCAN on three strongly magnetic metals, the net moment's fall with pressure was within 12% of the measured one in two of them, but three times too small in YFe₂, and in 29 crystals whose d ln m/d ln V was 1 or more, another meta-GGA found no magnetic order in half, and typically differed by a factor of two in the rest."}, "notes": ["The remaining notes are on the crystal's structure and ground state.", "r²SCAN puts the magnetic metals Cr, Fe and Co too low in energy beside many of their compounds, so one that has been made can seem unstable, most of all where that element is among its competing phases.", "r²SCAN can give a metal moments that are too large, or that the real one lacks, and can choose the wrong order."], "values": {"log_moment_slope_with_log_volume": 0.98, "hydrostatic_bulk_modulus_GPa": 120}, "structure": {"cell": {"a": 5.028, "c": 8.197}, "sites": [["Sc", "4f", "1/3", "2/3", 0.0618], ["Fe", "6h", 0.8273, 0.6546, 0.25], ["Ge", "2a", 0, 0, 0]], "relaxed_in": "r²SCAN", "starting_structure": "a calculated one from the Open Quantum Materials Database"}, "ground_state": {"method": "r²SCAN", "program": "dft", "energy_above_hull_meV_per_atom": 44, "magnetic_order": "antiferromagnetic"}, "notes_on_the_results": {"notes": ["With 2% less and more volume (steps of 0.02 in ln V), and the shape and atoms relaxed, in the same magnetic order, the pressure changes by +2.51 and −2.30 GPa, which is a bulk modulus of 120 GPa. Each 1% of volume changes a by 0.33% and c by 0.35%.", "The integral of the spin density's size, which is 1.53 μB per atom, changes by −1.98% when squeezed and by +1.95% when stretched, so d ln m/d ln V is 0.98."]}, "run_times": {"this_property": ["r²SCAN relaxation in a fixed cell, 5 runs (12 atoms, 600 k-points, spin-polarised): from 21 s to 83 s (both of those: 3 steps) on 16 vCPUs, summing to 3.3 min."]}}